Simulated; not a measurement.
{"material": "amorphous Ge₃₂As₂₀Se₂₈Te₂₀", "nominal_atomic_percent": {"As": 20.0, "Ge": 32.0, "Se": 28.0, "Te": 20.0}, "how_its_cells_were_made": "A learned potential (a NEP) cooled 6 melts of about 100 atoms (starting temperature 1200 K) at 0.7 K/ps, under 0.3 GPa, and another, PET-MAD, annealed them. VASP, in r²SCAN+rVV10 without spin, then relaxed each glass's atoms and volume at 0 K. The melts were cooled under a load, which was chosen to bring six trial glasses near their measured densities. So fast a quench leaves more disorder than a real glass has, and the composition may really crystallise or unmix.", "cell": "Number 5 of 6. One cell's values scatter about the glass's.", "atoms_in_the_cell": {"As": 20, "Ge": 32, "Se": 28, "Te": 20}, "structure": {"method": "A learned potential's quench, last relaxed in r²SCAN+rVV10 by our DFT code.", "cubic_cell_side_angstrom": 14.356, "positions_angstrom": {"As": [[10.78, 6.9, 0.03], [10.17, 6.49, 10.63], [11.89, 3.95, 13.63], [4.76, 13.6, 9.89], [14.14, 5.05, 13.78], [4.43, 8.62, 10.35], [10.07, 9.15, 0.79], [7.62, 2.28, 2.14], [11.57, 7.85, 12.2], [5.47, 0.17, 12.62], [7.62, 8.03, 6.08], [5.33, 13.49, 7.37], [6.72, 8.96, 9.59], [4.21, 1.04, 0.18], [9.33, 8.72, 3.08], [6.52, 4.39, 3.02], [5.8, 7.41, 4.5], [4.79, 1.72, 9.55], [13.85, 1.19, 11.71], [12.43, 1.57, 13.68]], "Ge": [[4.47, 9.31, 5.41], [12.83, 9.99, 8.94], [2.32, 2.17, 9.6], [11.25, 4.36, 11.23], [0.33, 10.16, 11.14], [6.99, 4.31, 11.16], [11.23, 8.28, 6.75], [13.11, 6.77, 0.92], [10.36, 1.76, 4.32], [6.64, 6.99, 8.12], [13.62, 6.45, 11.78], [12.87, 0.64, 5.51], [2.27, 13.13, 10.07], [4.23, 4.47, 8.49], [4.95, 7.18, 12.35], [6.79, 9.12, 3.03], [1.78, 7.44, 3.37], [6.4, 10.66, 13.55], [8.74, 6.02, 5.31], [6.58, 13.08, 14.25], [9.4, 13.19, 6.66], [3.73, 7.39, 1.53], [2.43, 10.16, 13.04], [10.23, 1.12, 12.37], [10.89, 9.84, 4.77], [4.07, 3.95, 3.09], [0.05, 4.45, 4.82], [7.62, 1.8, 12.18], [10.04, 12.14, 13.21], [12.24, 10.12, 1.31], [1.17, 1.44, 3.16], [2.38, 13.66, 0.2]], "Se": [[5.44, 14.05, 1.77], [0.01, 3.37, 2.62], [2.12, 9.18, 5.11], [8.86, 13.36, 0.54], [0.85, 0.66, 5.41], [4.99, 1.52, 7.18], [12.23, 11.96, 14.16], [9.87, 3.15, 2.48], [2.75, 7.75, 13.6], [10.75, 5.93, 6.59], [13.22, 4.88, 10.05], [4.24, 6.88, 7.95], [13.49, 8.18, 7.37], [1.11, 0.33, 8.72], [3.54, 1.65, 3.51], [14.12, 8.9, 0.49], [10.78, 13.35, 11.32], [11.92, 2.79, 5.85], [4.63, 10.65, 11.85], [9.19, 11.52, 4.99], [11.71, 14.27, 3.61], [9.39, 6.34, 3.01], [1.86, 10.95, 9.33], [0.47, 14.23, 1.54], [7.22, 4.13, 5.32], [13.12, 11.49, 6.93], [1.82, 4.02, 8.25], [12.76, 10.68, 3.56]], "Te": [[5.87, 10.41, 7.45], [0.79, 13.23, 12.37], [7.78, 4.72, 8.67], [6.38, 8.35, 0.54], [3.5, 4.84, 0.76], [2.81, 5.38, 4.87], [13.34, 6.71, 3.61], [3.15, 11.26, 0.97], [4.33, 4.8, 11.3], [1.64, 2.68, 12.11], [8.51, 10.42, 12.0], [11.95, 13.6, 7.66], [7.68, 13.04, 8.68], [7.59, 3.53, 14.21], [8.01, 6.66, 12.11], [10.11, 9.66, 8.61], [5.62, 11.24, 3.9], [10.4, 2.31, 9.96], [1.14, 7.68, 10.5], [8.33, 1.01, 5.72]]}}, "density": {"method": "The volume that VASP's r²SCAN+rVV10 gave after the learned potential's quench.", "known_error": "It was about 4% under the measured density in 32 chalcogenide glasses and films.", "g_per_cm3": 4.82}, "thermal_conductivity": {"method": "Calculated by the harmonic theory of Allen and Feldman, in r²SCAN+rVV10 without spin, by our plane-wave PAW DFT code. That relaxed the cell's atoms again at its volume, to 0.003 eV/Å, and found its force constants by perturbation theory, at 300 eV and Γ. They were interpolated to 4×4×4 wavevectors. The long-ranged forces of the Born charges are left out in this cell, where the filled and empty levels at that k-point, which may be a defect's, lie within 0.5 eV, and the levels there are smeared by 0.05 eV. A mode's diffusivity sums its couplings to the others by the heat flux, and we gave that sum's delta function a Gaussian's standard deviation of 0.39 meV, which is four spacings of the lower half of the modes. The modes have Bose–Einstein statistics, and the structure is frozen at every temperature. Anharmonicity, the long free paths of sound waves, any electrons' heat and a film's interfaces are left out.", "known_error": "It usually reads low, and it failed its check on changes. For about 35 chalcogenide glasses and films at room temperature, it gave a median of about 0.75 of the measured value, and 0.6 to 1.15 for eight in ten. Most bulk selenides read about 0.7, as did Ge₂Sb₂Te₅, the best-measured film, while one laboratory's films and two Te-rich glasses mostly read high. It followed the changes among bulk Ge–Ga–Se glasses, but among like tellurides it did worse than assuming none. Other temperatures are unchecked, and many such glasses soften or crystallise below 600 K.", "at_300_k_w_per_m_k": 0.15, "along_x_y_and_z_at_300_k_w_per_m_k": [0.152, 0.164, 0.134], "by_temperature_w_per_m_k": {"100 K": 0.137, "150 K": 0.144, "200 K": 0.147, "250 K": 0.149, "300 K": 0.15, "400 K": 0.151, "500 K": 0.151, "600 K": 0.151}}, "run_times": ["r²SCAN+rVV10 relaxation, perturbation theory and Allen–Feldman sums in our DFT code (100 atoms): 1,075 s on 16 vCPUs (AMD EPYC)."]}